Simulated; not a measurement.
{"formula": "CuMgZnF6", "space_group": "P4_2nm", "property": "relaxed structure and formation energy", "method": {"name": "r²SCAN", "program": "dft", "known_error": "On oxides and halides in our tests, it missed measured formation enthalpies by 0.07 eV per atom and volumes by 1% on average. Its competing phases and elements may have used any of our builds. Put on one zero, their energies agreed within 0.13 meV per atom in nine of ten, but about one magnetic run in fifty ended in another state."}, "notes": ["A learned potential took the relaxation's first steps, and DFT finished it. No distortion of lower symmetry was looked for, except any that an order of spins or orbitals brings, so the crystal may be unstable against one.", "The hull is built from a list of measured and predicted phases of these elements, in the same method. Most of those were relaxed by a learned potential and then loosely by DFT, which in a few left the potential's cell as it was.", "In our tests the cohesive energies of 22 transition metals missed by 0.4 eV per atom on average, and a compound carries its elements' errors in proportion.", "A label such as F1 counts that element's sites, in the structure's order.", "The formation energy is relative to fcc Cu, hcp Mg, hcp Zn and F₂ molecules.", "Our list of phases has no other structure of this formula, so none was compared.", "Its gap is called direct or indirect in the zone of the magnetic cell, which is twice as large as the crystal's primitive cell and folds its bands.", "r²SCAN can choose the wrong magnetic order, or give one to a crystal that really has none."], "caution": "Some of these results are doubtful; see the notes after them.", "structure": {"cell": {"a": 4.6, "c": 9.493}, "sites": [["Cu", "2a", 0, 0, 0], ["Mg", "2a", 0, 0, 0.3331], ["Zn", "2a", 0, 0, 0.669], ["F", "4c", 0.1977, 0.1977, 0.1724], ["F", "4c", 0.2041, 0.2041, 0.4975], ["F", "4c", 0.2021, 0.2021, 0.8322]], "relaxed_in": "r²SCAN", "before_relaxation": {"source": "a calculated one from the Alexandria database", "space_group": "P4_2nm", "cell": {"a": 4.724, "c": 9.484}, "sites": [["Cu", "2a", 0, 0, 0], ["Mg", "2a", 0, 0, 0.3334], ["Zn", "2a", 0, 0, 0.6674], ["F", "4c", 0.1946, 0.1946, 0.1705], ["F", "4c", 0.1968, 0.1968, 0.4971], ["F", "4c", 0.2001, 0.2001, 0.8336]]}}, "values": {"formation_energy_eV_per_atom": -2.729, "energy_above_hull_meV_per_atom": 24, "cohesive_energy_eV_per_atom": 4.1, "band_gap_eV": 1.12, "gap_is_direct": true, "least_direct_gap_eV": 1.12, "density_g_per_cm3": 4.42, "volume_Å3_per_atom": 11.16, "magnetic_order": "antiferromagnetic", "kind_of_order_is_decided_in_this_method": true, "net_moment_μB_per_formula_unit": 0.0, "dimensions_of_bonding": 3, "is_polar": true, "nearest_neighbours_Å": {"Cu–F": 1.93, "Mg–F": 1.94, "Zn–F": 1.97}, "neighbours": {"Cu": "6 F (2 at 1.93, 2 at 2.07 and 2 at 2.08 Å) [CuF₆ octahedron, angles 76 to 102°]", "Mg": "6 F (2 at 1.94, 2 at 2.00 and 2 at 2.05 Å) [MgF₆ octahedron, angles 80 to 99°]", "Zn": "6 F (2 at 1.97, 2 at 2.03 and 2 at 2.10 Å) [ZnF₆ octahedron, angles 78 to 100°]", "F1": "1 Zn at 1.97 Å, 1 Mg at 2.00 Å and 1 Cu at 2.08 Å", "F2": "1 Cu at 1.93 Å, 1 Mg at 2.05 Å and 1 Zn at 2.10 Å", "F3": "1 Mg at 1.94 Å, 1 Zn at 2.03 Å and 1 Cu at 2.07 Å"}, "shortest_distances_of_other_pairs_Å": {"Cu–Zn": 3.14, "Cu–Mg": 3.16, "Mg–Zn": 3.19}, "lowest_mixture_of_other_formulas": [{"formula": "CuF2", "space_group": "P2_1/c", "share_of_atoms": 0.333, "formation_energy_eV_per_atom": -1.833, "structure_is_from": "the Materials Project"}, {"formula": "MgF2", "space_group": "P4_2/mnm", "share_of_atoms": 0.333, "formation_energy_eV_per_atom": -3.835, "structure_is_from": "the Materials Project"}, {"formula": "ZnF2", "space_group": "P4_2/mnm", "share_of_atoms": 0.333, "formation_energy_eV_per_atom": -2.591, "structure_is_from": "the Materials Project"}], "energy_above_that_mixture_meV_per_atom": 24}, "notes_on_the_results": {"notes": ["In a separate calculation of its elastic constants at 0 K, a strain lowered the structure's energy, so it came out mechanically unstable. These values are for it undistorted.", "Through its 6 F, Cu shares edges with 1 Mg and 1 Zn, and corners with 4 Mg and 4 Zn. Through its 6 F, Mg shares edges with 1 Cu and 1 Zn, and corners with 4 Cu and 4 Zn. Through its 6 F, Zn shares edges with 1 Cu and 1 Mg, and corners with 4 Cu and 4 Mg.", "Without a U, the gap in r²SCAN of a compound with moments on an open d shell can be several times too narrow."]}, "run_times": {"relaxation_and_ground_state": ["The learned potential PET-MAD, first guess at the structure, which DFT may not use (18 atoms): 10 s on 4 vCPUs (AMD EPYC).", "r²SCAN single point, 8 runs (18 atoms): from 15 s (100 k-points, light settings) to 37 s (192 k-points, spin-polarised) on 4 vCPUs (AMD EPYC), summing to 3.5 min.", "r²SCAN single point, 8 runs (spin-polarised): from 15 s (18 atoms, 256 k-points) to 47 s (36 atoms, 75 k-points, light settings) on 16 vCPUs (AMD EPYC), summing to 3.2 min.", "r²SCAN relaxation (18 atoms, 100 k-points, spin-polarised, 6 steps): 18 s on 16 vCPUs (AMD EPYC).", "r²SCAN single point with band energies, 2 runs (36 atoms, 96 k-points, spin-polarised): 94 s (bands at 62 k-points) and 1.7 min (bands at 71 k-points) on 16 vCPUs (AMD EPYC).", "Together these used 2.1 vCPU-hours."]}}